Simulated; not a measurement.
{"formula": "Rb2SiSe2S", "space_group": "C2/m", "property": "electric field gradients and quadrupole couplings", "method": {"name": "r²SCAN+rVV10", "program": "dft", "known_error": "In our tests on 74 crystals, 83 quadrupole couplings of various elements lay typically 10% from the measured ones, and within 25% four times in five, though small ones can be far off."}, "notes": ["The gradients are for atoms at rest. Vzz is the tensor's principal value of largest size. A coupling is the size of eQVzz/h, for the isotope's tabulated quadrupole moment Q (Stone, IAEA, INDC(NDS)-0833, 2021). A site's number counts its element's sites in the structure's order.", "The remaining notes are on the crystal's structure and ground state.", "The gap in r²SCAN+rVV10 is typically 20 to 30% too narrow, by our tests."], "structure": {"cell": {"a": 13.671, "b": 6.968, "c": 9.832, "beta": 125.86}, "sites": [["Rb", "4i", 0.0814, 0, 0.3564], ["Rb", "4i", 0.2976, 0, 0.1838], ["Si", "4i", 0.3881, 0, 0.825], ["Se", "4i", 0.2069, 0, 0.7744], ["Se", "4i", 0.3926, 0, 0.6033], ["S", "4g", 0, 0.267, 0]], "relaxed_in": "r²SCAN+rVV10", "starting_structure": "a calculated one, made by putting other elements into a structure from the Materials Project or the Crystallography Open Database and relaxing it with the learned potential PET-OMat"}, "values": {"sites": {"Rb1": {"Vzz_1e21_V_per_m2": 3.69, "asymmetry": 0.2, "Vzz_axis": "at 43° to its shortest bond (to Se)", "isotope": "87Rb", "quadrupole_coupling_size_MHz": 11.9, "highest_NQR_line_MHz": 6.0}, "Rb2": {"Vzz_1e21_V_per_m2": 3.07, "asymmetry": 0.34, "Vzz_axis": "at 67° to its shortest bond (to Se)", "isotope": "87Rb", "quadrupole_coupling_size_MHz": 9.92, "highest_NQR_line_MHz": 5.05}, "Si": {"Vzz_1e21_V_per_m2": -2.86, "asymmetry": 0.79}, "Se1": {"Vzz_1e21_V_per_m2": 29.3, "asymmetry": 0.16}, "Se2": {"Vzz_1e21_V_per_m2": 30.3, "asymmetry": 0.11}, "S": {"Vzz_1e21_V_per_m2": -12.4, "asymmetry": 0.53, "isotope": "33S", "quadrupole_coupling_size_MHz": 20.8, "highest_NQR_line_MHz": 10.9}}}, "ground_state": {"method": "r²SCAN+rVV10", "program": "dft", "energy_above_hull_meV_per_atom": 0, "magnetic_order": "none"}, "run_times": {"this_property": ["r²SCAN+rVV10 single point with electric field gradients (12 atoms, 108 k-points): 7 s on 16 vCPUs (AMD EPYC)."]}}